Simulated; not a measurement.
{"material": "amorphous Zr₀.₇Ti₀.₃O₂ on GaP", "family": "amorphous insulators on silicon, germanium and other cubic channels", "design": {"channel": "GaP", "host": "Zr", "guest": "Ti", "share": 0.3, "nitrogen": 0}, "what": "band alignment of amorphous Zr₀.₇Ti₀.₃O₂ and GaP(001), as the mean of 10 stacks", "method": "A stack is periodic, with two abrupt interfaces on GaP(001), and has no native oxide, interlayer, hydrogen or fixed charge. Both of the channel's faces end in Ga. The insulator has just enough extra anions to take the electrons of the faces' cut bonds. The insulator was melted and quenched between the faces by the learned potential PET-MAD, with every mass set to 25 u, under restraints that keep the channel whole, its back bonds free of anions, the anions apart and the film unpolarised. Then r²SCAN relaxed it for up to about eight steps at one k-point, with the channel's inner planes held, and lined up the two sides by the potentials at their atoms. The insulator's edges are medians over 6 cells of the glass alone, which PET-MAD quenched and r²SCAN relaxed. They are from PBE0 with 1/ε∞ of exact exchange, in one snapshot of PET-MAD's zero-point and 300 K vibrations. The channel's edges are HSE06's at r²SCAN's lattice, with the valence edge raised as spin–orbit coupling raises r²SCAN's. The code is our DFT code, but for the channel's lattice and spin–orbit shift and the glass's ε∞, which are VASP's. The optical permittivity is from r²SCAN in VASP.", "check_against_measurements": {"summary": "This method failed its check, against internal photoemission from one group on 12 channels and photoemission from seven groups on silicon. Between channels, a change in the insulator's conduction edge over the channel's valence edge was 0.68 eV off (root mean square), where 0.5 was allowed and predicting no change gives 0.70. A change of insulator was 0.69 eV off for electrons, against 0.64, and 0.87 for holes, against 0.92. Without silica, both were about twice as far off as predicting no change. Against internal photoemission, the conduction edges of insulators other than silica lay 0.5 eV too low on silicon, on average, and 0.5 eV too high on germanium. Barriers for holes were 0.7 eV too high on average, and Al₂O₃'s and HfO₂'s on silicon 0.9 to 2.3 eV too high. Nine of the alloy channels weren't compared, SiGe among them. The channel's gap, which the barrier for electrons subtracts, is unchecked, as are the density, the permittivity and the bonds.", "properties": {}}, "caveats": ["The potential feels no long-range field, and it sets where the ions near the interface end up, and so the interface's dipole. Melting eight pairs again in r²SCAN moved their mean barriers by up to 0.7 eV, and the standard errors leave that out.", "A stack has a gap if r²SCAN gives it over 0.3 eV at its one k-point. The others are averaged in, and the mean is unsound if they are the majority.", "By our own rule, a cell is partly crystallised if its cations' strongest Bragg peak is over half a perfect crystal's. Glassy ones have 0.15 to 0.4 of it, and some lie between.", "The hybrid's gaps of these glasses can miss those of real films by about 2 eV either way. Silica's is 9.9 eV against a measured 8.9 (Afanas'ev and Stesmans, 2000)."], "percent_of_stacks_with_a_gap": 100.0, "channel_gap_ev": 2.237, "values": {"electron_barrier_ev": 0.54, "hole_barrier_ev": 2.2, "insulator_gap_ev": 4.976, "density_g_cm3": 4.862, "optical_permittivity": 4.776}, "standard_errors_of_sampling": {"electron_barrier_ev": 0.112, "hole_barrier_ev": 0.114, "insulator_gap_ev": 0.126, "density_g_cm3": 0.036, "optical_permittivity": 0.047}, "standard_deviation_between_stacks_ev": 0.289, "with_the_glass_edges_from": {"r2scan": {"electron_barrier_ev": -0.127, "hole_barrier_ev": 1.493}, "hse06": {"electron_barrier_ev": 0.417, "hole_barrier_ev": 2.186}, "dielectric_dependent_pbe0_at_rest": {"electron_barrier_ev": 0.624, "hole_barrier_ev": 2.325}}, "partly_crystallised_but_counted_with_the_rest": {"stacks": "0 of 10", "cells_of_the_glass": "0 of 6"}, "definitions": "The barrier for holes is the channel's valence edge less the insulator's, and that for electrons is the insulator's conduction edge less the channel's. By our own rule, the glass's valence edge passes over one filled level for every 20 anions, which in oxides usually puts it 0.2 to 0.7 eV under the highest, and with nitrogen can put it further. Its conduction edge passes over up to as many empty levels that are spread over fewer than ten atoms.", "run_times": ["r²SCAN and HSE06 on the channel's crystal in our DFT code (8 atoms): 15 s on 16 vCPUs (AMD EPYC).", "melt, quench and vibrations of the glass with PET-MAD, 6 runs (99 atoms): 1,515 to 1,631 s each on 4 vCPUs (AMD EPYC).", "r²SCAN relaxation of the glass in our DFT code, 6 runs (99 atoms): 95 to 451 s each on 16 vCPUs (AMD EPYC, Intel Xeon).", "levels of the glass in our DFT code, once with HSE06 and twice with dielectric-dependent PBE0, 6 runs (99 atoms): 178 to 382 s each on 16 vCPUs (AMD EPYC, Intel Xeon).", "melt and quench of the insulator on the channel with PET-MAD, 10 runs (220 atoms): 742 to 2,290 s each on 16 vCPUs (AMD EPYC, Intel Xeon).", "r²SCAN relaxation of the stack in our DFT code, 10 runs (220 atoms): 167 to 318 s each on 16 vCPUs (AMD EPYC, Intel Xeon)."]}